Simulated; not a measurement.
{"step": "Rh(acac)(cod)* → Rh(acac)* + cod*", "covered_by": "H*, 8 in the cell, or 5.1 a nm²", "abbreviations": {"acac": "acetylacetonate, C5H7O2", "cod": "1,5-cyclooctadiene, C8H12"}, "face": "Rh(111)", "about": "Part of a network of reactions for the thermal atomic layer deposition of Rh on itself. The slab was cut from the crystal at rev-vdW-DF2's lattice (a = 3.811 Å), and is 6.6 Å thick, with its lowest 50% of atoms held. In rev-vdW-DF2's tests of this slab with Cl, CO and an adatom, a finer k-mesh than the energies' moved an energy of adsorption by up to 0.01 eV (0.6%), a wider cell (where the site was the same) by 0.04 eV (2.1%), and more held layers by 0.06 eV (3.0%), where the percentages are of those energies' mean size. The clean slab has no moment in rev-vdW-DF2, but r²SCAN+rVV10 has a magnetic state that is 3 meV an atom lower, which isn't used.", "method": "Plane-wave PAW DFT in our DFT code. rev-vdW-DF2 made the structures and vibrations, from starts that learned potentials proposed, and r²SCAN+rVV10, optB88-vdW and RPBE are single points on those structures. optB88-vdW is close kin to rev-vdW-DF2, so their agreement shows little. RPBE has no dispersion, so it binds large fragments too weakly, to the slab and to each other. A star marks what is adsorbed. Energies are electronic, with no zero-point energy unless they say so. PET-MAD ran with D3 dispersion. The slab is Rh100, with its lowest 50 atoms held, in a cell of 1.57 nm² by 25 Å, with a dipole correction. Its k-mesh is 2×2 shifted for structures and 3×3 for energies, which are extrapolated from a Gaussian smearing of 0.2 eV. Each energy had a search for lower electronic states. rev-vdW-DF2's also tested for a magnet, and the other methods have spin only where it found one. In a bond or a structure the slab's atoms are marked (s) and the layer's (l), and z is from the slab's highest atom under the layer alone. Atoms count as bonded within 1.22 times the sum of their covalent radii plus 0.1 Å, and hollows of different stacking aren't told apart. Wavenumbers are with the slab held still, so by the reduced mass the stretch of a bond to one of its atoms is too low, by up to about half where that atom is much the lighter. The layer is held still too, so the stretch of a heavy atom's bond to one of its light atoms can be several times too low. The layer's copies are spectators, and whatever the equation names is added to them. Every structure has that same count, which stay whole on the slab but are arranged anew, and its energy is taken against the layer alone, as its own search arranged it, which needn't be the lowest way. What is added can squeeze the spectators into the rest of a small cell, which can cost more than on a wide face at this coverage. Only a metal atom that is added, bare or in a complex, may bond to spectators, and not if one of its ligands is their like. Any other bond to one counts as another species, and so as another step. Whether such a layer would form, or last at a process's temperature, isn't tested here. Each reactant and product is at its lowest found, in a cell of its own with the whole layer. But Rh(acac)(cod)* was sought by landing the free molecule, so a lower form may lie behind a barrier. A path may pass through such a form, and the values still count from the given one.", "the_layer_alone_in_rev-vdW-DF2": {"copies_by_their_bonds": {"H to 3 Rh": 8}}, "search": "The learned potential PET-MAD began 64 scans, tried tops in 80 further arrangements of the spectators, and refined the lowest. DFT tried 2 of its lowest paths, and a lower one may exist. Moves between sites, of the spectators too, are taken to be faster than the step.", "known_errors": ["Against 15 barriers of small molecules on Ru, Rh, Ir and NiAl, derived from measurements (three are those of functionals that match molecular beams, one of them RPBE), the mean absolute error was 0.41 eV (46% of the mean size) in rev-vdW-DF2, 0.50 (55%) in r²SCAN+rVV10, 0.35 (39%) in optB88-vdW and 0.16 (18%) in RPBE. On average rev-vdW-DF2 put the 7 from the gas 0.56 eV (77%) too low, the 5 splittings on the surface 0.29 eV (31%) too low and the 3 recombinations 0.28 eV (22%) too high. In rev-vdW-DF2, 29 differences between them of over 0.2 eV (0.87 on average) were 58% off, and 86% had the right sign. So rev-vdW-DF2 missed our pass mark (0.2 eV and 25%, with differences under 50% off and 85% right in sign). RPBE met it. Trends between faces are barely tested. No measured case had a halogen, a precursor or a large ligand, or was on Mo or a silicide.", "In all 26 whole reactions that were checked against tabulated enthalpies (of metal halides, carbonyls and RuO₄), all four methods put the way from the gaseous precursor to the film too far uphill, by a mean 1.6 to 1.9 eV a molecule (47% to 57% of the mean size). Their spread doesn't show this error, and how it's shared among the steps is unknown.", "That check is of clean faces. Among spectators only two values were checked, water's binding among O on Ru and CO's barrier to burning among O on Rh (with 0.44 of a layer, against the measured 0.5), and the mean absolute error was 0.18 eV (20% of the mean size) in rev-vdW-DF2, 0.33 (37%) in r²SCAN+rVV10, 0.18 (21%) in optB88-vdW and 0.27 (30%) in RPBE. These are too few for a pass.", "A lower arrangement may exist. A fragment that is no step's reactant has seldom had such a start.", "Of 161 random states and tops on covered faces, a search twice as long from another seed found one lower by over 0.1 eV for 29 (18%), by 1.12 eV at most, and only a higher one for 25. It found one for 1 of the 2 that had none.", "In 14 random cases with no spin in the narrower cells, VASP's r²SCAN+rVV10 gave the saddles' heights over their two ends within 0.008 eV of this program's on average (1.0% of their mean size), and 0.04 eV at worst."], "outcome": "On the lowest proposed path DFT couldn't converge this step's saddle, so the barrier is only an estimate, which may be too high or too low. The top is no stationary point: DFT relaxed it with its reacting coordinates held where PET-MAD's path was highest, and with springs on any other bond within the adsorbate that was about to part. ", "in_rev-vdW-DF2": {"apart": {"Rh(acac)(cod)*": "Rh to 2 Rh; C to 1 Rh (×3); O to 1 Rh (×2)"}, "at_the_top": {"bonds_to_the_slab_Å": {"Rh1–Rh(s)": [2.43, 2.45, 2.73], "C8–Rh(s)": [2.22], "C10–Rh(s)": [2.13], "O15–Rh(s)": [2.11, 2.34]}, "own_bonds_Å": {"C2–C6": 1.51, "Rh1–O7": 2.03, "C6–O7": 1.28, "C6–C8": 1.45, "C8–C10": 1.49, "C10–C11": 1.51, "C10–O15": 1.37, "C16–C18": 1.34, "C18–C20": 1.5, "C20–C23": 1.54, "C23–C26": 1.51, "C26–C28": 1.35, "C28–C30": 1.5, "C16–C33": 1.5, "C30–C33": 1.54}, "bader_charge_e": -0.36, "bader_charges_e": {"Rh1": 0.28, "C2": 0.01, "C6": 0.75, "O7": -1.1, "C8": -0.1, "C10": 0.5, "C11": 0.02, "O15": -0.96, "C16": -0.05, "C18": -0.05, "C20": 0.04, "C23": 0.06, "C26": -0.06, "C28": -0.06, "C30": 0.04, "C33": 0.06}, "work_function_eV": {"the_layer_alone": 5.48, "with_it": 4.53}, "wavenumbers_cm-1": "14i 47 56 60 63 67 84 88 91 110 126 131 143 163 183 184 201 223 226 233 259 262 298 303 311 353 385 432 462 467 488 519 570 614 629 634 693 710 780 795 817 831 836 873 887 889 937 943 955 976 978 982 984 998 1004 1058 1078 1095 1139 1157 1171 1181 1193 1217 1235 1248 1292 1300 1332 1334 1335 1339 1344 1366 1374 1381 1393 1402 1404 1408 1411 1423 1429 1464 1612 1642 2829 2879 2882 2887 2898 2899 2922 2940 2943 2952 2960 2971 2976 2977 3004 3008 3016 3020 3024", "to_the_nearest_spectators_Å": ["H19–H(l) 2.34", "H22–H(l) 2.48", "H9–H(l) 2.77"]}}, "notes": ["The clean face's top is no saddle.", "The two faces' tops are bound in unlike ways, so their difference includes a change of path.", "In RPBE the reactant lies above the free molecule at this structure, so barriers and rates from that state mean little there."], "doubts": ["The barrier to getting through the layer from the gas has no estimate here, and may be what limits this step."], "run_times": ["a search for a fragment's layers with the learned potential PET-MAD (137 atoms): 1,607 s on 16 vCPUs (AMD EPYC).", "anneals by molecular dynamics, and relaxations with a learned potential, and not DFT (108 atoms): 67 s on one shared H100.", "relaxations with a learned potential, and not DFT (108 atoms): 1 s on one shared H100.", "rev-vdW-DF2 relaxation of a slab in our DFT code, 4 runs (108 atoms): 54 to 100 s each on 16 vCPUs (AMD EPYC, Intel Xeon).", "rev-vdW-DF2 single point on a slab in our DFT code, with a search for lower electronic states, 4 runs (108 to 143 atoms): 47 to 994 s each on 16 vCPUs (AMD EPYC).", "a search for a fragment's poses with the learned potential PET-MAD (135 atoms): 2,110 s on 16 vCPUs (AMD EPYC).", "a search for a step's saddles with the learned potential PET-MAD, 2 runs (135 to 143 atoms): 7,950 to 8,448 s each on 16 vCPUs (AMD EPYC).", "a search for a fragment's poses among spectators with the learned potential PET-MAD (143 atoms): 1,866 s on 16 vCPUs (Intel Xeon).", "rev-vdW-DF2 search for a saddle and its ends in our DFT code, with the learned potential PET-MAD choosing the steps (143 atoms): 9,350 s on 16 vCPUs (AMD EPYC).", "r²SCAN+rVV10 single point on a slab in our DFT code, with a search for lower electronic states, 2 runs (108 to 143 atoms): 353 to 393 s each on 16 vCPUs (AMD EPYC).", "optB88-vdW single point on a slab in our DFT code, with a search for lower electronic states, 2 runs (108 to 143 atoms): 99 to 271 s each on 16 vCPUs (AMD EPYC, Intel Xeon).", "RPBE single point on a slab in our DFT code, with a search for lower electronic states, 2 runs (108 to 143 atoms): 66 to 231 s each on 16 vCPUs (AMD EPYC, Intel Xeon).", "rev-vdW-DF2 force constants of an adsorbate by finite differences in our DFT code, 6 runs (143 atoms): 1,322 to 3,059 s each on 16 vCPUs (AMD EPYC, Intel Xeon)."]}